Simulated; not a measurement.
{"formula": "YRuIn2", "space_group": "Cmcm", "property": "electric field gradients and quadrupole couplings", "method": {"name": "r²SCAN", "program": "dft", "known_error": "In our tests on 74 crystals, 83 quadrupole couplings of various elements lay typically 10% from the measured ones, and within 25% four times in five, though small ones can be far off."}, "notes": ["The gradients are for atoms at rest. Vzz is the tensor's principal value of largest size. A coupling is the size of eQVzz/h, for the isotope's tabulated quadrupole moment Q (Stone, IAEA, INDC(NDS)-0833, 2021).", "Spin–orbit coupling is left out, which can move the gradients at and beside In. In our tests it moved some heavy elements' by next to nothing, and Bi's in Bi₂Se₃ by over half."], "caution": "Some of these results are doubtful; see the notes after them.", "structure": {"cell": {"a": 4.042, "b": 10.077, "c": 8.545}, "sites": [["Y", "4c", 0, 0.0701, 0.25], ["Ru", "4c", 0, 0.7798, 0.25], ["In", "8f", 0, 0.3538, 0.046]], "relaxed_in": "r²SCAN", "starting_structure": "a calculated one from the Alexandria database"}, "values": {"sites": {"Y": {"Vzz_1e21_V_per_m2": 8.58, "asymmetry": 0.94}, "Ru": {"Vzz_1e21_V_per_m2": -7.1, "asymmetry": 0.54, "isotope": "101Ru", "quadrupole_coupling_size_MHz": 79.0, "highest_NQR_line_MHz": 22.5}, "In": {"Vzz_1e21_V_per_m2": -9.12, "asymmetry": 0.71, "Vzz_axis": "along c", "isotope": "115In", "quadrupole_coupling_size_MHz": 170, "highest_NQR_line_MHz": 27.2}}}, "ground_state": {"method": "r²SCAN", "program": "dft", "energy_above_hull_meV_per_atom": 29, "magnetic_order": "none"}, "notes_on_the_results": {"notes": ["By Löwdin's projections, In's p orbital along the axis of Vzz holds 0.79 electrons, and the two across it 0.70 each on average. These counts move charge from anions to cations, so they compare only between sites with like neighbours, and to about 0.03 electron. In our tests an imbalance of under 0.2 electron followed the gradient poorly.", "At Y and Ru, a coarser mesh of k-points may change the gradient by up to a quarter, or by 0.04 × 10²¹ V/m² where it is small.", "Where the asymmetry is near 1, Vzz's sign and axis say little."]}, "run_times": {"this_property": ["r²SCAN single point with electric field gradients, 2 runs (8 atoms): 12 s (1,152 k-points) and 21 s (2,240 k-points) on 16 vCPUs (AMD EPYC).", "r²SCAN single point (8 atoms, 576 k-points): 36 s on 4 vCPUs (AMD EPYC).", "Together these used 11 vCPU-minutes."]}}